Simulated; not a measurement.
{"formula": "InHfF5", "space_group": "P2_1/c", "property": "band gap under pressure", "method": {"name": "r²SCAN, from cells of slightly less and more volume with the shape and atoms relaxed, at 0 K", "program": "dft", "known_error": "In our tests of r²SCAN on nine mostly stiff crystals without moments, the gap's dE/d ln V was on average 1.0 eV from the measured one and its dE/dP 7 meV per GPa, though a soft crystal's error per GPa can be many times that."}, "notes": ["The slopes leave out spin–orbit coupling, which can change them.", "The remaining notes are on the crystal's structure and ground state.", "The gap of a halide in r²SCAN is typically 25 to 35% too narrow, by our tests."], "caution": "Some of these results are doubtful; see the notes after them.", "values": {"gap_slope_with_pressure_meV_per_GPa": null, "gap_slope_with_log_volume_eV": null, "least_direct_gap_slope_with_log_volume_eV": null, "hydrostatic_bulk_modulus_GPa": 30.9}, "structure": {"cell": {"a": 7.434, "b": 7.894, "c": 7.834, "beta": 114.32}, "sites": [["In", "4e", 0.0187, 0.0992, 0.2963], ["Hf", "4e", 0.4856, 0.6635, 0.6608], ["F", "4e", 0.1942, 0.7077, 0.5872], ["F", "4e", 0.2308, 0.2218, 0.6763], ["F", "4e", 0.3271, 0.0128, 0.9391], ["F", "4e", 0.4705, 0.7124, 0.9249], ["F", "4e", 0.4801, 0.5626, 0.2023]], "relaxed_in": "r²SCAN", "starting_structure": "a guess, made by putting other elements into another crystal's structure, and relaxing or resizing it with learned potentials"}, "ground_state": {"method": "r²SCAN", "program": "dft", "energy_above_hull_meV_per_atom": 7, "band_gap_eV": 3.52, "band_gap_with_spin_orbit_eV": 3.5, "magnetic_order": "none"}, "notes_on_the_results": {"notes": ["With 2% less and more volume (steps of 0.02 in ln V), and the shape and atoms relaxed, the pressure changes by +0.67 and −0.57 GPa, which is a bulk modulus of 30.9 GPa. Each 1% of volume changes a by 0.48%, b by 0.25% and c by 0.11%, and the angles too.", "The r²SCAN gap changes by +8 meV when squeezed and by −23 meV when stretched. Those make no single slope. The squeezed side alone gives a dE/d ln V of −0.39 eV and the stretched side −1.15, and neither counts as a result.", "The least direct gap changes by +1 meV when squeezed and by −32 meV when stretched. Those make no single slope. The squeezed side alone gives a dE/d ln V of −0.07 eV and the stretched side −1.61, and neither counts as a result.", "Its elastic constants didn't settle whether the structure is mechanically stable, and these results are for it with its symmetry kept."]}, "run_times": {"this_property": ["r²SCAN relaxation in a fixed cell, 9 runs (28 atoms, 90 k-points): from 25 s (1 step) to 98 s (6 steps) on 16 vCPUs, summing to 7.2 min.", "r²SCAN single point with band energies, 3 runs (28 atoms, 3×3×3 k-mesh): from 16 s (bands at 39 k-points) to 30 s (bands at 40 k-points) on 16 vCPUs (Intel Xeon), summing to 63 s.", "Together these used 2.2 vCPU-hours."]}}